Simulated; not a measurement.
{"series": "Re adatoms on faces of Ni", "what_changes": "the face", "about": "These values are gathered from the members' own records, and the series may have further members that aren't given here. A pair of members is compared in the methods that have both. The methods disagree on it if two put it in opposite orders, each by more than any stated margin, and it's otherwise too close to tell if one is within that margin. Signs are counted likewise. A percentage is null where the mean size is within the margin. Agreement between methods doesn't show that they're right.", "quantities": [{"quantity": "barrier for hopping, in the easiest direction, in eV", "methods_and_checks": ["Plane-wave PAW in the DFT code. Sites and paths were searched on a learned potential that was corrected to each member's first method, and were converged in every semilocal one, while any hybrid's values are single points. A barrier for hopping is the highest saddle on the lowest route that was found from the adatom's lowest site to a copy of it, less that site's energy. On flat faces, mostly of metals, r²SCAN+rVV10's barriers have a median error of 26% against 87 measurements, which misses our mark of 20%."], "members": [{"member": "Ni(100)", "note": "Its own record lists a doubt, and the adatom is only metastable on the surface. A rearranged structure has an adsorption energy of -5.66 eV in RPBE.", "RPBE": 1.158, "r²SCAN+rVV10": 0.995}, {"member": "Ni(111)", "note": "Its own record lists a doubt.", "RPBE": 0.078, "r²SCAN+rVV10": 0.091}], "agreement": {"margin": 0.02, "r²SCAN+rVV10 against RPBE": {"on_each_member's_sign": {"agree": 2, "disagree": 0}, "on_each_pair's_order": {"agree": 1, "disagree": 0}, "mean_difference": -0.075, "mean_absolute_difference_as_percent_of_the_mean_size": 14.2, "mean_absolute_difference_in_changes_between_members_as_percent_of_their_mean_size": 16.3}}}, {"quantity": "adsorption energy, in eV", "methods_and_checks": ["Plane-wave PAW in the DFT code. Sites and paths were searched on a learned potential that was corrected to each member's first method, and were converged in every semilocal one, while any hybrid's values are single points. An adsorption energy is from the clean slab and the free atom, and is negative where the atom binds. Against 26 measured adsorption energies of metal atoms, nearly all on metals, r²SCAN+rVV10's median error is 26% (0.53 eV; always guessing the measured median gives 15%), and it binds too strongly in 21. That misses our mark of 10%."], "members": [{"member": "Ni(100)", "note": "Its own record lists a doubt, and the adatom is only metastable on the surface. A rearranged structure has an adsorption energy of -5.66 eV in RPBE.", "RPBE": -4.393, "r²SCAN+rVV10": -5.14}, {"member": "Ni(111)", "note": "Its own record lists a doubt.", "RPBE": -3.64, "r²SCAN+rVV10": -4.354}], "agreement": {"margin": 0.02, "r²SCAN+rVV10 against RPBE": {"on_each_member's_sign": {"agree": 2, "disagree": 0}, "on_each_pair's_order": {"agree": 1, "disagree": 0}, "mean_difference": -0.73, "mean_absolute_difference_as_percent_of_the_mean_size": 18.2, "mean_absolute_difference_in_changes_between_members_as_percent_of_their_mean_size": 4.4}}}]}